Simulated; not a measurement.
{"formula": "InGaTeO6", "space_group": "P-31c", "property": "Seebeck coefficient against doping and temperature", "of": {"carriers": "electrons"}, "method": {"name": "Boltzmann equation at a constant relaxation time, on r²SCAN's bands with spin–orbit coupling", "program": "The DFT code and BoltzTraP2 26.3.1", "known_error": "In our only tests with gaps over 1 eV in r²SCAN, on three oxides and TiCoSb, whose gaps reach 2.2 eV, it fell short of all 14 measured coefficients, typically by a third. Our checks add no k-points between the lines that a note describes, so a value can occasionally be off by several times what they show, above all where many bands cross near an edge, as in a supercell."}, "notes": ["Each mass is that of one parabolic band with as many electrons and the same conductivity or Seebeck coefficient.", "The values without an axis are for grains of all orientations side by side.", "While one sign of carrier conducts, the coefficient depends on how the relaxation time changes with energy, and not on its length. The second set of values has scattering in proportion to the density of states, which in doped crystals missed measurements by more, nearly always falling short, and sometimes had the wrong sign.", "The highest power factor is sought among the dopings of 10¹⁷ to 10²¹ per cm³ that give the coefficient the carriers' own sign, and leave the Fermi level within 0.5 eV of the gap.", "Doping only moves the Fermi level in the static crystal's bands, which is crude at 10²¹ per cm³. Phonon drag and polarons are left out, and whether the crystal can be so doped or so heated isn't calculated.", "The remaining notes are on the crystal's structure and ground state.", "The gap of an oxide of Zn, Cd, In or tetravalent Sn in r²SCAN is often half the real one."], "caution": "Some of these results are doubtful; see the notes after them.", "structure": {"cell": {"a": 5.081, "c": 9.195}, "sites": [["In", "2b", 0, 0, 0], ["Ga", "2c", "1/3", "2/3", 0.25], ["Te", "2d", "2/3", "1/3", 0.25], ["O", "12i", 0.0073, 0.36, 0.6351]], "relaxed_in": "r²SCAN", "starting_structure": "a calculated one from the Alexandria database"}, "values": {"net_doping_per_cm3": [1e+18, 1e+19, 1e+20, 1e+21], "seebeck_coefficient_microvolt_per_K": {"300 K": [-317, -138, -37, null], "600 K": [-407, -217, -72, null], "900 K": [-461, -267, -104, null]}, "seebeck_coefficient_with_scattering_by_density_of_states_microvolt_per_K": {"300 K": [-272, -102, -20, null], "600 K": [-358, -171, -41, null], "900 K": [-410, -217, -64, null]}, "seebeck_coefficient_by_axis_microvolt_per_K": {"a": {"300 K": [-317, -139, -37, null], "600 K": [-408, -217, -72, null], "900 K": [-462, -268, -104, null]}, "c": {"300 K": [-317, -138, -37, null], "600 K": [-407, -216, -72, null], "900 K": [-461, -267, -103, null]}}, "conductivity_over_relaxation_time_1e18_per_ohm_m_s": {"300 K": [0.11, 1.1, 9.5, null], "600 K": [0.1, 1.0, 9.4, null], "900 K": [0.1, 1.0, 9.2, null]}, "conductivity_over_relaxation_time_by_axis_1e18_per_ohm_m_s": {"a": {"300 K": [0.11, 1.1, 9.8, null], "600 K": [0.11, 1.1, 9.6, null], "900 K": [0.1, 1.0, 9.4, null]}, "c": {"300 K": [0.1, 1.0, 9.1, null], "600 K": [0.1, 0.99, 9.0, null], "900 K": [0.097, 0.96, 8.8, null]}}, "fermi_level_above_the_conduction_band_bottom_eV": {"300 K": [-0.03, 0.06, 0.29, null], "600 K": [-0.11, 0.02, 0.28, null], "900 K": [-0.22, -0.03, 0.26, null]}, "conductivity_mass_in_electron_masses": {"300 K": [0.26, 0.26, 0.3, null], "600 K": [0.27, 0.27, 0.3, null], "900 K": [0.28, 0.28, 0.31, null]}, "seebeck_mass_in_electron_masses": {"300 K": [0.25, 0.25, 0.27, null], "600 K": [0.26, 0.26, 0.27, null], "900 K": [0.26, 0.26, 0.27, null]}, "highest_power_factor_over_relaxation_time_1e10_W_per_m_K2_s": {"300 K": 2.1, "600 K": 5.7, "900 K": 10}, "doping_at_that_power_factor_per_cm3": {"300 K": 1e+19, "600 K": 3e+19, "900 K": 6e+19}, "seebeck_coefficient_at_that_power_factor_microvolt_per_K": {"300 K": -134, "600 K": -134, "900 K": -136}, "gap_of_these_bands_eV": 2.29}, "ground_state": {"method": "r²SCAN", "program": "dft", "energy_above_hull_meV_per_atom": 14, "magnetic_order": "none"}, "notes_on_the_results": {"notes": ["The bands have a gap of 2.29 eV, against a gap of 2.28 eV without spin–orbit coupling.", "Within 0.3 eV of their bottom, the conduction bands have minima at Γ (one valley).", "The sums count the calculated bands' states within 1.2 eV of the band edges, with BoltzTraP2's limit on the Fermi function's argument (fd._FD_XMAX) set to 60. For the second set, our script finds the mean squared velocity at each energy in bins of 0.005 meV, on up to eight randomly shifted k-meshes.", "BoltzTraP2 interpolated the bands from 371 k-points that symmetry leaves distinct, and misses further points near the edges by about 1 meV. The crystal's lattice planes lie up to 9.2 Å apart, so each k-point near a band edge was put on a line of 16 across the zone, at right angles to those planes. As a check, the sums were repeated with lines of half as many, and with a Fourier series that is smoother from one line to the next, each time with other random shifts. That changes the given tables of Seebeck coefficients and conductivities by 3% or less, with a coefficient's size taken as at least 86 μV/K and at most 500.", "A null Seebeck coefficient at one doping is where the Fermi level would lie over 0.5 eV beyond the gap, which wasn't calculated."]}, "run_times": {"this_property": ["r²SCAN+SOC single point with band energies, 3 runs (18 atoms, 48 k-points): from 7 s (bands at 15 k-points) to 18 s (bands at 104 k-points) on 16 vCPUs (AMD EPYC), summing to 33 s.", "r²SCAN+SOC single point with band energies, 2 runs (18 atoms, 48 k-points): 71 s (bands at 132 k-points) and 71 s (bands at 131 k-points) on 16 vCPUs (Intel Xeon).", "BoltzTraP2, band interpolation and Boltzmann transport, 3 runs (18 atoms, 16 bands): from 26 s to 31 s (both of those: 371 irreducible k-points) on 4 vCPUs (AMD EPYC), summing to 86 s.", "BoltzTraP2, band interpolation and search for valleys (18 atoms, 16 bands, 114 irreducible k-points): 3 s on 4 vCPUs (AMD EPYC).", "Together these used 53 vCPU-minutes."]}}